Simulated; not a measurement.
{"material": "amorphous SiO₂/largely crystalline HfO₂ with an oxide layer of Mg", "family": "dipole layers between amorphous silica and largely crystalline hafnia", "design": {"dopant": "Mg", "codopant": null, "share": 50}, "added_cations_1e14_per_cm2": {"Mg": 7.26}, "method": "Learned potentials made this structure. NEP89 quenched the two films, and PET-MAD relaxed them, and then, with every mass set to 25 u, melted the middle of the stack at 5000 K, held it at 3200 K for 4.5 ps, cooled it to 1400 K in 9 ps and then to 100 K, and relaxed it. r²SCAN at 500 eV (PAW, Γ point, dipole correction) then relaxed it for up to 12 steps, towards 0.12 eV/Å. Atoms tagged 0 stayed where the potentials put them, and those tagged 2 moved as one body. A threshold shift is the vacuum step of a blank, which is the same stack with a layer of HfO₂, less this stack's.", "check_against_measurements": "This method missed its check: for six elements, differences between mean shifts were 0.32 V off, where 0.25 was allowed and predicting no change gives 0.44. That supports a large change's direction, and not its size. The other quantities are unchecked.", "limits": "There is no silicon channel, gate metal or fixed charge, and the layer was put at the interface by hand. The potentials have no explicit long-range electrostatics. PET-MAD's energies favour large dipoles more than r²SCAN's do, so it probably exaggerates differences between layers. The slab's free faces can set its gap.", "note": "This is one small glass. Its step scatters by about 0.8 V from glass to glass, so only the mean of many is a prediction. A state's shares are as the DFT code divides it among the atoms, and another division would give other shares.", "caution": "Some of these results are doubtful; see the notes after them.", "zero_of_the_shifts": "The blank only adds HfO₂ to HfO₂, which should shift nothing, yet its vacuum step lies 0.26 ± 0.05 V from that of the stack with no layer, for an unknown cause. So the zero of these shifts is unsure by about that much, and those from the blank were mostly more negative than the measured ones.", "threshold_shift_of_all_cells_V": {"mean": -0.404, "standard_error": 0.085, "cells": 128, "mean_from_the_stack_with_no_layer": -0.139}, "r2SCAN": {"vacuum_step_hafnia_less_silica_eV": -0.432, "slab_gap_eV": 4.345, "highest_filled_state_shares": {"O": 0.95, "Si": 0.0, "Hf": 0.04, "Mg": 0.0}, "lowest_empty_state_shares": {"O": 0.61, "Si": 0.14, "Hf": 0.14, "Mg": 0.11}, "threshold_shift_V": -0.858, "largest_force_left_eV_per_angstrom": 0.1, "dopants": {"Mg": {"effective_coordination_number": 3.89, "oxygen_bond_angstrom": 2.0, "share_of_its_oxygens_on_Si": 0.56, "share_of_its_oxygens_on_Hf": 0.52}}, "Si_O_Si_bridges": 41, "oxygens_on_one_Si": 14, "O_O_bonds": 0}, "structure_from_the_learned_potentials": {"cell_angstrom": [10.5, 10.5, 28.0], "elements": "O O O Si O Si Si Si Si O O O Si O O Si O O Si O Si O O Si O Si O Si O Si O O O O O Si O O Si O Si O O O O O O Si O O O O O O O Si O Si Si Si Si O Si O O O O O Si O O O O Hf O Hf Hf O O O O O O O O O Hf Hf O O O Hf O Hf O O O O Hf O Hf O O O Hf O Hf Hf O O O O Hf Hf Hf O Hf Hf O Hf O O O Hf Hf Hf O O O Hf O Hf O O O O O O O O Hf O O O O Mg O O Mg O O Mg Mg Mg Mg Mg Mg O O O", "tags": "1010011110010111110000110000100011111101010100100001000111101011010101002212212212222111212111222221221121112122122111121111221212211121211112221111111111111111", "positions_angstrom": [[3.023, 5.273, 10.248], [8.64, 5.703, 7.604], [2.185, 9.814, 9.234], [5.654, 4.928, 6.794], [6.681, 10.021, 8.904], [6.015, 0.947, 9.156], [0.623, 2.744, 10.803], [5.972, 2.805, 12.864], [1.836, 4.884, 9.3], [6.353, 4.644, 8.24], [8.553, 8.902, 7.486], [3.272, 10.3, 12.197], [1.719, 0.686, 8.585], [8.395, 0.746, 12.238], [8.917, 6.728, 11.453], [9.543, 10.052, 11.846], [4.712, 0.721, 10.073], [6.61, 2.392, 14.352], [2.967, 1.622, 6.016], [2.766, 3.223, 5.705], [8.082, 9.222, 8.983], [2.188, 3.916, 8.074], [7.672, 7.693, 9.412], [4.72, 0.152, 11.618], [8.873, 7.211, 5.457], [7.969, 4.474, 8.451], [9.904, 9.843, 5.445], [2.728, 4.519, 6.658], [9.893, 3.383, 14.125], [0.227, 0.651, 5.986], [0.451, 7.987, 6.826], [4.494, 1.259, 5.522], [9.559, 2.423, 10.68], [9.086, 9.745, 10.227], [8.072, 4.955, 9.982], [2.667, 8.29, 9.52], [1.443, 1.755, 9.819], [6.117, 6.594, 11.061], [8.563, 2.838, 6.063], [6.89, 4.743, 15.43], [8.208, 5.837, 6.033], [7.141, 1.807, 9.942], [2.876, 1.287, 7.61], [7.426, 3.086, 12.145], [8.455, 3.114, 7.677], [5.592, 3.574, 5.929], [5.346, 1.391, 12.433], [9.53, 8.482, 6.272], [0.432, 0.506, 7.601], [6.58, 5.996, 5.986], [1.726, 0.815, 5.324], [1.697, 7.772, 10.749], [4.114, 5.325, 6.92], [0.811, 6.047, 8.612], [7.326, 1.817, 5.648], [7.665, 6.494, 10.474], [5.711, 9.335, 11.733], [6.134, 3.341, 15.595], [5.085, 7.886, 11.325], [1.43, 6.865, 7.36], [8.119, 1.994, 11.19], [1.761, 5.754, 6.209], [0.663, 4.157, 13.578], [0.633, 4.277, 10.222], [8.563, 4.352, 5.377], [5.015, 4.036, 12.791], [5.712, 1.647, 7.761], [4.224, 8.219, 9.98], [5.797, 2.002, 6.19], [9.451, 8.895, 12.991], [2.737, 7.598, 7.991], [9.898, 2.016, 5.682], [8.104, 3.001, 20.863], [9.578, 10.0, 22.248], [4.069, 7.259, 12.411], [9.579, 3.0, 22.248], [1.74, 8.25, 21.144], [6.703, 6.758, 16.936], [0.373, 4.748, 22.615], [2.853, 6.5, 20.86], [1.532, 4.771, 19.12], [5.574, 6.502, 20.666], [8.432, 1.251, 22.676], [3.181, 4.75, 22.674], [8.102, 6.503, 20.864], [6.845, 2.643, 16.894], [5.582, 2.954, 18.575], [2.886, 8.09, 16.231], [0.373, 8.251, 22.618], [4.024, 6.532, 15.578], [5.573, 10.0, 20.667], [5.213, 9.857, 18.299], [4.348, 1.387, 18.098], [0.506, 6.419, 18.496], [0.327, 2.999, 20.66], [5.622, 1.25, 22.623], [2.856, 3.0, 20.859], [8.433, 8.252, 22.676], [4.327, 2.999, 22.25], [9.897, 4.428, 17.666], [6.991, 1.251, 21.152], [3.18, 1.251, 22.673], [4.182, 7.983, 18.124], [0.269, 5.578, 12.853], [6.992, 4.751, 21.15], [2.035, 3.04, 17.041], [5.459, 6.439, 18.53], [0.326, 10.117, 18.59], [0.324, 9.999, 20.661], [6.778, 4.726, 18.986], [0.325, 6.501, 20.661], [8.434, 4.753, 22.675], [8.979, 7.005, 13.515], [6.989, 8.252, 21.153], [1.742, 4.748, 21.144], [1.669, 1.196, 18.946], [3.009, 4.734, 16.223], [2.695, 1.036, 16.717], [9.151, 6.892, 18.008], [4.324, 10.0, 22.251], [1.219, 8.266, 19.006], [1.99, 1.063, 14.868], [4.37, 4.742, 17.994], [8.408, 5.445, 16.778], [1.741, 1.25, 21.144], [9.578, 6.501, 22.247], [9.133, 0.688, 15.469], [5.622, 4.749, 22.62], [1.893, 8.596, 14.561], [4.325, 6.499, 22.25], [5.577, 2.999, 20.666], [8.139, 0.836, 17.21], [9.732, 1.555, 18.247], [6.667, 9.915, 17.001], [3.18, 8.25, 22.672], [6.566, 8.263, 19.105], [0.373, 1.251, 22.615], [1.331, 9.978, 16.862], [1.811, 6.427, 16.927], [6.822, 1.294, 19.031], [0.603, 3.039, 18.486], [2.852, 10.0, 20.86], [8.101, 10.001, 20.863], [5.621, 8.25, 22.625], [1.264, 2.962, 12.312], [2.0, 1.132, 12.939], [3.921, 9.892, 16.558], [0.466, 0.218, 12.125], [5.927, 6.479, 15.063], [7.127, 7.1, 13.734], [9.333, 6.337, 15.358], [0.33, 6.296, 11.018], [4.22, 5.373, 11.739], [2.455, 8.477, 12.644], [8.666, 1.938, 14.07], [0.502, 10.167, 15.018], [7.799, 8.284, 17.616], [9.091, 9.648, 17.864], [4.541, 3.402, 15.715], [1.936, 4.401, 14.556]]}, "structure_after_r2SCAN": {"cell_angstrom": [10.5, 10.5, 28.0], "elements": "O O O Si O Si Si Si Si O O O Si O O Si O O Si O Si O O Si O Si O Si O Si O O O O O Si O O Si O Si O O O O O O Si O O O O O O O Si O Si Si Si Si O Si O O O O O Si O O O O Hf O Hf Hf O O O O O O O O O Hf Hf O O O Hf O Hf O O O O Hf O Hf O O O Hf O Hf Hf O O O O Hf Hf Hf O Hf Hf O Hf O O O Hf Hf Hf O O O Hf O Hf O O O O O O O O Hf O O O O Mg O O Mg O O Mg Mg Mg Mg Mg Mg O O O", "tags": "1010011110010111110000110000100011111101010100100001000111101011010101002212212212222111212111222221221121112122122111121111221212211121211112221111111111111111", "positions_angstrom": [[2.917, 5.242, 10.292], [8.64, 5.703, 7.604], [2.161, 9.802, 9.22], [5.654, 4.928, 6.794], [6.681, 10.021, 8.904], [5.959, 0.916, 9.143], [0.521, 2.716, 10.748], [5.862, 2.78, 12.796], [1.774, 4.854, 9.298], [6.353, 4.644, 8.24], [8.553, 8.902, 7.486], [3.186, 10.258, 12.136], [1.719, 0.686, 8.585], [8.287, 0.717, 12.196], [8.856, 6.797, 11.419], [9.442, 10.021, 11.86], [4.623, 0.627, 9.988], [6.416, 2.282, 14.28], [2.967, 1.622, 6.016], [2.766, 3.223, 5.705], [8.082, 9.222, 8.983], [2.188, 3.916, 8.074], [7.63, 7.69, 9.362], [4.629, 0.111, 11.55], [8.873, 7.211, 5.457], [7.969, 4.474, 8.451], [9.904, 9.843, 5.445], [2.728, 4.519, 6.658], [9.749, 3.306, 14.029], [0.227, 0.651, 5.986], [0.451, 7.987, 6.826], [4.494, 1.259, 5.522], [9.462, 2.379, 10.612], [9.061, 9.704, 10.234], [8.064, 4.965, 9.98], [2.638, 8.28, 9.518], [1.399, 1.738, 9.807], [6.076, 6.584, 11.014], [8.563, 2.838, 6.063], [6.616, 4.663, 15.263], [8.208, 5.837, 6.033], [7.025, 1.825, 9.95], [2.876, 1.287, 7.61], [7.348, 3.07, 12.141], [8.455, 3.114, 7.677], [5.592, 3.574, 5.929], [5.218, 1.409, 12.288], [9.53, 8.482, 6.272], [0.432, 0.506, 7.601], [6.58, 5.996, 5.986], [1.726, 0.815, 5.324], [1.65, 7.753, 10.723], [4.114, 5.325, 6.92], [0.811, 6.047, 8.612], [7.326, 1.817, 5.648], [7.62, 6.509, 10.44], [5.653, 9.324, 11.726], [5.901, 3.252, 15.492], [5.057, 7.855, 11.339], [1.43, 6.865, 7.36], [8.032, 1.981, 11.172], [1.761, 5.754, 6.209], [0.514, 4.088, 13.494], [0.529, 4.237, 10.146], [8.563, 4.352, 5.377], [4.923, 4.027, 12.78], [5.712, 1.647, 7.761], [4.183, 8.191, 9.999], [5.797, 2.002, 6.19], [9.33, 8.905, 13.051], [2.737, 7.598, 7.991], [9.898, 2.016, 5.682], [7.78, 2.873, 20.683], [9.254, 9.872, 22.067], [4.036, 7.235, 12.429], [9.256, 2.872, 22.067], [1.417, 8.122, 20.964], [6.387, 6.659, 16.777], [0.05, 4.62, 22.435], [2.53, 6.372, 20.68], [1.204, 4.639, 18.94], [5.251, 6.374, 20.486], [8.109, 1.123, 22.496], [2.858, 4.622, 22.494], [7.778, 6.375, 20.683], [6.651, 2.59, 16.786], [5.282, 2.861, 18.4], [2.601, 7.986, 16.152], [0.049, 8.123, 22.438], [3.78, 6.437, 15.516], [5.25, 9.872, 20.486], [4.95, 9.781, 18.163], [4.052, 1.3, 17.962], [0.185, 6.293, 18.342], [0.003, 2.871, 20.479], [5.298, 1.122, 22.442], [2.532, 2.872, 20.679], [8.109, 8.124, 22.496], [4.004, 2.871, 22.07], [9.559, 4.261, 17.504], [6.667, 1.123, 20.971], [2.856, 1.123, 22.493], [3.866, 7.891, 18.029], [0.105, 5.515, 12.792], [6.668, 4.623, 20.969], [1.735, 2.939, 16.894], [5.14, 6.359, 18.367], [0.015, 9.976, 18.412], [0.001, 9.871, 20.48], [6.492, 4.626, 18.791], [0.001, 6.372, 20.481], [8.11, 4.625, 22.495], [8.833, 6.968, 13.499], [6.665, 8.123, 20.973], [1.419, 4.62, 20.964], [1.372, 1.055, 18.736], [2.747, 4.64, 16.173], [2.399, 0.917, 16.647], [8.812, 6.746, 17.919], [4.001, 9.872, 22.07], [0.913, 8.129, 18.826], [1.767, 0.96, 14.776], [4.044, 4.638, 17.922], [8.069, 5.314, 16.699], [1.418, 1.122, 20.963], [9.254, 6.372, 22.067], [8.9, 0.616, 15.362], [5.298, 4.621, 22.44], [1.695, 8.473, 14.429], [4.001, 6.371, 22.07], [5.253, 2.871, 20.485], [7.856, 0.703, 17.067], [9.416, 1.393, 18.163], [6.369, 9.81, 16.823], [2.856, 8.122, 22.492], [6.268, 8.156, 18.932], [0.049, 1.123, 22.435], [1.037, 9.814, 16.694], [1.518, 6.302, 16.787], [6.485, 1.13, 18.85], [0.279, 2.912, 18.314], [2.529, 9.872, 20.68], [7.778, 9.873, 20.683], [5.297, 8.122, 22.445], [1.143, 2.928, 12.248], [1.9, 1.094, 12.884], [3.634, 9.786, 16.466], [0.364, 0.178, 12.12], [5.672, 6.413, 14.89], [6.976, 7.059, 13.624], [9.077, 6.222, 15.308], [0.251, 6.299, 10.998], [4.061, 5.356, 11.793], [2.387, 8.438, 12.6], [8.492, 1.908, 14.021], [0.268, 10.06, 14.82], [7.492, 8.162, 17.444], [8.805, 9.496, 17.649], [4.319, 3.28, 15.689], [1.81, 4.324, 14.424]]}, "notes_on_the_results": {"known_limit": "The melt's height was fixed by an assumed volume for each oxide, mostly near its crystal's, so the added thickness largely repeats that input, and says little about which volumes suit a glass. Also, the blank's own HfO₂ opens about two Si–O–Si bridges a cell, and leaves about four more oxygens on one Si, so a gain in bridges against the blank needn't mean that a layer makes any. "}, "run_times": ["melt and quench of 2 cells with the learned potential PET-MAD, 64 runs (160 atoms): 1,959 to 4,689 s each on 4 vCPUs (AMD EPYC, Intel Xeon).", "r²SCAN relaxation, 128 runs (160 atoms): 95 to 532 s each on 16 vCPUs (AMD EPYC, Intel Xeon).", "HSE06 single point, 4 runs (160 atoms): 400 to 609 s each on 16 vCPUs (AMD EPYC, Intel Xeon)."]}